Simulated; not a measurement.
{"formula": "Co3Ge", "space_group": "Cmcm", "property": "plasma frequency and Fermi velocity", "method": {"name": "r²SCAN", "program": "The DFT code and BoltzTraP2 26.3.1", "known_error": "In our tests on 28 metals, its plasma frequencies missed the measured ones by 13% in the median and were mostly too high, most of all in the magnets Fe and FeSn, at 1.7 and 2.6 times the measured."}, "notes": ["BoltzTraP2 interpolated the bands from 2518 irreducible k-points. The sums over the Fermi surface are at 300 K, without spin–orbit coupling. The plasma frequency is Drude's, unscreened. All electrons are taken to have one mean free path λ, which isn't calculated. Correlations that make electrons heavier are left out.", "These are the figures of the magnetic order that is given, and can change much with that order.", "The remaining notes are on the crystal's structure and ground state.", "r²SCAN puts the magnetic metals Cr, Fe and Co too low in energy beside many of their compounds, so one that has been made can seem unstable, most of all where that element is among its competing phases.", "r²SCAN can give a metal moments that are too large, or that the real one lacks, and can choose the wrong order."], "structure": {"cell": {"a": 6.019, "b": 7.812, "c": 3.842}, "sites": [["Co", "4c", 0, 0.1068, 0.25], ["Co", "8g", 0.2311, 0.3816, 0.25], ["Ge", "4c", 0, 0.6532, 0.25]], "relaxed_in": "r²SCAN", "starting_structure": "a calculated one from the Open Quantum Materials Database"}, "values": {"plasma_frequency_eV": 5.19, "rms_fermi_velocity_1e5_m_per_s": 4.62, "resistivity_times_mean_free_path_1e-16_ohm_m2": 10.4, "lowest_plasma_frequency_eV": 4.61, "highest_plasma_frequency_eV": 5.87, "resistivity_times_mean_free_path_along_best_axis_1e-16_ohm_m2": 6.97, "resistivity_times_mean_free_path_along_worst_axis_1e-16_ohm_m2": 14.4, "spin_polarisation_of_current_percent": 75}, "ground_state": {"method": "r²SCAN", "program": "dft", "energy_above_hull_meV_per_atom": 60, "magnetic_order": "ferromagnetic"}, "notes_on_the_results": {"notes": ["The plasma frequency is 5.87 eV along c, 5.01 along a and 4.61 along b, with a root mean square of 5.19.", "The resistivity times λ is 6.97 × 10⁻¹⁶ Ω m² along c, 13.4 along a and 14.4 along b, with a harmonic mean of 10.4.", "The mean plasma frequency is 4.85 eV for the majority spin and 1.83 eV for the minority spin, which add in squares. In these sums the two spins have 0.18 and 0.36 states per eV and atom, with root-mean-square velocities of 7.44 and 2.00 × 10⁵ m/s. With one relaxation time, the current's spin polarisation is 75%, in favour of the majority spin.", "The remaining notes are on the crystal's structure and ground state.", "Another structure of this formula, one built by analogy with a form of Fe₃Ge, in space group Fm-3m, lies 25 meV per atom below the crystal."]}, "run_times": {"this_property": ["r²SCAN single point with band energies, 12 runs (8 atoms, 1,000 k-points, spin-polarised): from 15 s (bands at 144 k-points) to 28 s (bands at 503 k-points) on 16 vCPUs (AMD EPYC), summing to 4.0 min.", "BoltzTraP2, band interpolation and Boltzmann transport, 4 runs (8 atoms): from 18 s (13 bands, 144 irreducible k-points) to 62 s (14 bands, 2,518 irreducible k-points) on 4 vCPUs (AMD EPYC), summing to 2.2 min.", "Together these used 73 vCPU-minutes."]}}